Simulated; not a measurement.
{"formula": "La3Zn2Al", "space_group": "P4/mmm", "property": "relaxed structure and formation energy", "method": {"name": "r²SCAN", "program": "dft", "known_error": "On alloys and other crystals with few anions or none in our tests, it missed measured formation enthalpies by 0.05 eV per atom and volumes by 1.5% on average. Its competing phases and elements may have used any of our builds. Put on one zero, their energies agreed within 0.13 meV per atom in nine of ten, but about one magnetic run in fifty ended in another state."}, "notes": ["A learned potential took the relaxation's first steps, and DFT finished it. No distortion of lower symmetry was looked for, except any that an order of spins or orbitals brings, so the crystal may be unstable against one.", "The hull is built from a list of measured and predicted phases of these elements, in the same method. Most of those were relaxed by a learned potential and then loosely by DFT, which in a few left the potential's cell as it was.", "The states at the Fermi level are averaged over about 0.1 eV.", "A label such as La1 counts that element's sites, in the structure's order.", "The formation energy is relative to double hcp La, hcp Zn and fcc Al."], "caution": "Some of these results are doubtful; see the notes after them.", "values": {"formation_energy_eV_per_atom": -0.343, "energy_above_hull_meV_per_atom": 31, "cohesive_energy_eV_per_atom": 3.4, "band_gap_eV": 0.0, "states_at_fermi_level_per_eV_per_atom": 0.95, "unenhanced_sommerfeld_coefficient_mJ_per_K2_per_mol_of_atoms": 2.23, "density_g_per_cm3": 5.92, "volume_Å3_per_atom": 26.85, "magnetic_order": "ferromagnetic", "kind_of_order_is_decided_in_this_method": false, "net_moment_μB_per_formula_unit": 0.36, "dimensions_of_bonding": 3, "is_polar": false, "nearest_neighbours_Å": {"La–Zn": 3.24, "La–Al": 3.29}, "neighbours": {"La1": "8 Zn at 3.24 Å and 6 La (4 at 3.74 and 2 at 3.80 Å)", "La2": "4 Zn at 3.27 Å, 4 Al at 3.29 Å and 6 La (4 at 3.74, 1 at 3.80 and 1 at 3.94 Å)", "Zn": "8 La (4 at 3.24 and 4 at 3.27 Å)", "Al": "8 La at 3.29 Å"}, "shortest_distances_of_other_pairs_Å": {"Zn–Zn": 3.74, "Al–Al": 3.74, "Zn–Al": 3.9}, "lowest_mixture_of_other_formulas": [{"formula": "LaZn", "space_group": "Pm-3m", "share_of_atoms": 0.667, "formation_energy_eV_per_atom": -0.329, "structure_is_from": "the Materials Project"}, {"formula": "LaAl", "space_group": "Cmcm", "share_of_atoms": 0.333, "formation_energy_eV_per_atom": -0.466, "structure_is_from": "the Materials Project"}], "energy_above_that_mixture_meV_per_atom": 31}, "structure": {"cell": {"a": 3.735, "c": 11.549}, "sites": [["La", "1a", 0, 0, 0], ["La", "2g", 0, 0, 0.3294], ["Zn", "2h", 0.5, 0.5, 0.1624], ["Al", "1d", 0.5, 0.5, 0.5]], "relaxed_in": "r²SCAN", "before_relaxation": {"source": "a calculated one from the Alexandria database", "space_group": "P4/mmm", "cell": {"a": 3.749, "c": 11.471}, "sites": [["La", "1a", 0, 0, 0], ["La", "2g", 0, 0, 0.3318], ["Zn", "2h", 0.5, 0.5, 0.1638], ["Al", "1d", 0.5, 0.5, 0.5]]}}, "notes_on_the_results": {"notes": ["Another structure of this formula, one from Alexandria in space group P-3m1, lies 1 meV per atom above the crystal, which counts as a tie, and has nearly the same volume.", "The magnetic order is undecided, since a rougher run with opposed spins, which are slight within the atomic spheres, ended near or below parallel spins and wasn't followed up. DFT often gives a metal weak moments that the real one lacks, so this one's may not be real."]}, "run_times": {"relaxation_and_ground_state": ["The learned potential PET-MAD, first guess at the structure, which DFT may not use (6 atoms): 16 s on 4 vCPUs (AMD EPYC).", "r²SCAN single point, 11 runs: from 5 s (6 atoms, 196 k-points, light settings) to 20 s (6 atoms, 588 k-points, spin-polarised) on 4 vCPUs, summing to 1.8 min.", "r²SCAN single point (12 atoms, 128 k-points, spin-polarised, light settings): 14 s on 16 vCPUs (Intel Xeon).", "r²SCAN relaxation (6 atoms, 256 k-points, spin-polarised, 5 steps): 8 s on 16 vCPUs (AMD EPYC).", "r²SCAN single point with band energies (6 atoms, 588 k-points, bands at 149 k-points, spin-polarised): 18 s on 16 vCPUs (Intel Xeon).", "Together these used 19 vCPU-minutes."]}}